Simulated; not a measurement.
{"formula": "NbWPd", "space_group": "P4/nmm", "property": "orbital make-up of the electronic states", "method": {"name": "r²SCAN, with Löwdin's projections of the states", "program": "our DFT code", "known_error": "In our tests on 61 crystals, our DFT code and VASP agreed within 0.05 eV on a centre and 1 point on a share nine times in ten, but another choice of orbitals often changes a share by 10 to 60% of itself, and typically moves a centre by 0.1 eV, or by 0.3 for an early metal's d and 0.7 for a metal's p."}, "notes": ["Our DFT code projects the states on free atoms' orbitals, made orthogonal by Löwdin's method, and our own script averages over energy, so counts and shares are approximate.", "A shell's centre is the mean energy of the middle 80% of its filled states, over all its element's atoms, and its marks are the means around their 10% and 90% points. Its count includes its share of the bonds, so a formally empty shell has one too.", "Energies are from the Fermi level, and states are counted down to −12 eV, or −17 for Nb 4d and W 5d. A shell may have gaps between its marks, so its centre is a mean and needn't be a level. Weight in a distant band can pull a mark far out, and the centre too.", "Densities of states are of both spins, and are converged to about 5%, except beside narrow peaks and in dips. Those at the Fermi level are averaged over about 0.1 eV, so beside a steep edge they take in its tail.", "The rest of the states lies in shells that aren't named, such as most elements' outer s, or in no orbital, as between the atoms. Most metals' empty p shells aren't projected on, so their neighbours' counts and shares take in part of that weight.", "These states are calculated without spin–orbit coupling, which would split W 5d."], "values": {"filled_shells": {"Nb 4d": {"electrons_per_atom": 4.1, "centre_eV": -2.87, "lower_mark_eV": -5.2, "upper_mark_eV": -0.6}, "W 5d": {"electrons_per_atom": 4.9, "centre_eV": -2.8, "lower_mark_eV": -4.8, "upper_mark_eV": -1.1}, "Pd 4d": {"electrons_per_atom": 9.2, "centre_eV": -3.77, "lower_mark_eV": -5.3, "upper_mark_eV": -1.9}}, "states_at_the_fermi_level_per_eV_per_atom": 0.5, "mean_states_per_eV_per_atom_in_ranges_from_the_fermi_level": {"−1.5 to 0 eV": 0.64, "−0.3 to 0 eV": 0.49, "0 to 0.3 eV": 0.56, "0 to 1.5 eV": 0.68}, "shares_at_the_fermi_level_percent": {"Nb 4d": 50, "W 5d": 19, "Pd 4d": 13, "the rest": 18}, "states_at_the_fermi_level_per_eV_per_atom_of_its_element": {"Nb 4d": 0.76, "W 5d": 0.28, "Pd 4d": 0.19}}, "structure": {"origin_choice": 2, "cell": {"a": 3.238, "c": 9.298}, "sites": [["Nb", "2c", 0.25, 0.25, 0.2385], ["W", "2c", 0.25, 0.25, 0.5816], ["Pd", "2c", 0.25, 0.25, 0.9127]], "relaxed_in": "r²SCAN", "starting_structure": "a calculated one from the Alexandria database"}, "ground_state": {"method": "r²SCAN", "program": "our DFT code", "energy_above_hull_meV_per_atom": 61, "magnetic_order": "none"}, "notes_on_the_results": {"notes": ["Within 1.5 eV of the Fermi level the density of states, per eV and atom and averaged over about 0.1 eV, is highest (1.19) at +0.55 eV. It stays above half of that from +0.23 to +0.78 eV. Within 1.5 eV of the Fermi level it is lowest (0.49) at −0.15 eV."]}, "run_times": {"this_property": ["Our DFT code, r²SCAN single point with density of states (6 atoms, 484 k-points, 2,800-point k-mesh for the density of states): 30 s on 4 vCPUs (Intel Xeon)."]}}